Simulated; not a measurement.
{"formula": "UHSBr", "space_group": "R3m", "property": "magnetic ground state among collinear orders", "method": {"name": "r²SCAN+rVV10", "program": "dft", "known_error": "On compounds of Ce, Yb and the actinides in our tests, it told rightly whether a magnet has a net moment or is an antiferromagnet in 29 of 41, and gave moments to 30 of 43 that have no magnetic order. Its competing phases and elements may have used any of our builds. Put on one zero, their energies agreed within 0.13 meV per atom in nine of ten, but about one magnetic run in fifty ended in another state."}, "notes": ["The moments are spins alone, and a site's is that within a sphere whose radius is about 0.4 of its atom's shortest bond.", "The values with spin–orbit coupling rest on a further run, with no atom moved and the spins started along c. All the others leave it out. A small change in an actinide's spin doesn't show that the coupling matters little.", "A partly filled 5f shell has several states in r²SCAN, and a calculation can end in one that is up to 0.1 eV per atom above the lowest, with another gap and another ranking of the magnetic orders.", "The moments on uranium are the spins alone, without the orbital moment, which opposes the spin and is usually as large or larger. The real moments on uranium, and their order, may be quite different, or they may vanish.", "r²SCAN puts the filled 5f levels of uranium too high and the empty ones too low, so the real gap may be much wider than r²SCAN's.", "The ground state's two gaps alone don't show whether spin–orbit coupling has inverted the bands.", "With spin–orbit coupling a gap in r²SCAN+rVV10 is usually too narrow, unless the bands are inverted, so it needn't be nearer the real one than the gap without."], "caution": "Some of these results are doubtful; see the notes after them.", "values": {"magnetic_order": "ferromagnetic", "kind_of_order_is_decided_in_this_method": true, "net_moment_μB_per_formula_unit": 2.0, "magnetisation_T": 0.28, "site_moments_μB": {"U": 1.63, "S": -0.07, "Br": -0.04}, "with_spin_orbit": {"sizes_of_spin_moments_μB": {"U": 1.51}, "net_spin_moment_μB_per_formula_unit": 1.88}, "without_it_on_the_same_k_points": {"sizes_of_spin_moments_μB": {"U": 1.63}, "net_spin_moment_μB_per_formula_unit": 2.0}}, "structure": {"cell": {"a": 3.817, "c": 19.953}, "sites": [["U", "3a", 0, 0, 0], ["H", "3a", 0, 0, 0.3406], ["S", "3a", 0, 0, 0.5876], ["Br", "3a", 0, 0, 0.7671]], "relaxed_in": "r²SCAN+rVV10", "starting_structure": "a calculated one from the Alexandria database"}, "ground_state": {"method": "r²SCAN+rVV10", "program": "dft", "energy_above_hull_meV_per_atom": 95}, "notes_on_the_results": {"notes": ["By their coarse meshes of k-points, the list's energies can be several meV off.", "This is the lowest state found from 12 collinear starts. The list's distances and energies, per U, are from rougher runs with fewer k-points, on the structure relaxed from parallel spins. With the two compared states relaxed and with the full k-points, the best other state lies 1.0 meV per U higher. The list leaves out further states, from +31 up."]}}